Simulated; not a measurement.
{"formula": "Zr4Al2CN", "space_group": "P-3m1", "property": "electric field gradients and quadrupole couplings", "method": {"name": "r²SCAN", "program": "dft", "known_error": "In our tests on 74 crystals, 83 quadrupole couplings of various elements lay typically 10% from the measured ones, and within 25% four times in five, though small ones can be far off."}, "notes": ["The gradients are for atoms at rest. Vzz is the tensor's principal value of largest size. A coupling is the size of eQVzz/h, for the isotope's tabulated quadrupole moment Q (Stone, IAEA, INDC(NDS)-0833, 2021). A site's number counts its element's sites in the structure's order.", "At Zr1, Zr2, C and N, a coarser mesh of k-points may change the gradient by up to a quarter, or by 0.04 × 10²¹ V/m² where it is small."], "structure": {"cell": {"a": 3.287, "c": 14.435}, "sites": [["Zr", "2d", "1/3", "2/3", 0.0885], ["Zr", "2d", "1/3", "2/3", 0.4131], ["Al", "2d", "1/3", "2/3", 0.7477], ["C", "1a", 0, 0, 0], ["N", "1b", 0, 0, 0.5]], "relaxed_in": "r²SCAN", "starting_structure": "a calculated one, made by putting other elements into a structure from the Materials Project or the Crystallography Open Database and relaxing it with the learned potential PET-OMat"}, "values": {"sites": {"Zr1": {"Vzz_1e21_V_per_m2": 4.73, "asymmetry": 0.0, "isotope": "91Zr", "quadrupole_coupling_size_MHz": 20.1, "highest_NQR_line_MHz": 6.04}, "Zr2": {"Vzz_1e21_V_per_m2": 2.66, "asymmetry": 0.0, "isotope": "91Zr", "quadrupole_coupling_size_MHz": 11.3, "highest_NQR_line_MHz": 3.4}, "Al": {"Vzz_1e21_V_per_m2": -5.14, "asymmetry": 0.0, "Vzz_axis": "along c", "isotope": "27Al", "quadrupole_coupling_size_MHz": 18.2, "highest_NQR_line_MHz": 5.47}, "C": {"Vzz_1e21_V_per_m2": 0.31, "asymmetry": 0.0}, "N": {"Vzz_1e21_V_per_m2": -0.31, "asymmetry": 0.0, "isotope": "14N", "quadrupole_coupling_size_MHz": 0.155, "highest_NQR_line_MHz": 0.116}}}, "ground_state": {"method": "r²SCAN", "program": "dft", "energy_above_hull_meV_per_atom": 77, "magnetic_order": "none"}, "notes_on_the_results": {"notes": ["By Löwdin's projections, Al's p orbital along the axis of Vzz holds 1.04 electrons, and the two across it 0.65 each on average. These counts move charge from anions to cations, so they compare only between sites with like neighbours, and to about 0.03 electron. In our tests such counts followed large changes of a gradient, but not always those of about 10%."]}, "run_times": {"this_property": ["r²SCAN single point with electric field gradients, 2 runs (8 atoms): 7 s (1,805 k-points) and 9 s (3,750 k-points) on 16 vCPUs (AMD EPYC).", "r²SCAN single point (8 atoms, 900 k-points): 15 s on 4 vCPUs (AMD EPYC).", "Together these used 5.3 vCPU-minutes."]}}